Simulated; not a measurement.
{"formula": "Mg5Au3Zn", "space_group": "P6_3/mcm", "property": "orbital make-up of the electronic states", "method": {"name": "r²SCAN, with Löwdin's projections of the states", "program": "our DFT code", "known_error": "In our tests on 61 crystals, our DFT code and VASP agreed within 0.05 eV on a centre and 1 point on a share nine times in ten, but another choice of orbitals often changes a share by 10 to 60% of itself, and typically moves a centre by 0.1 eV, or by 0.3 for an early metal's d and 0.7 for a metal's p."}, "notes": ["Our DFT code projects the states on free atoms' orbitals, made orthogonal by Löwdin's method, and our own script averages over energy, so counts and shares are approximate.", "A shell's centre is the mean energy of the middle 80% of its filled states, over all its element's atoms, and its marks are the means around their 10% and 90% points. Its count includes its share of the bonds, so a formally empty shell has one too.", "In our tests against measurement (in arXiv:1505.05245 and arXiv:2007.11150), r²SCAN put the d states of Zn and Cd 1.6 to 3.2 eV too high.", "Energies are from the Fermi level, and states are counted down to −12 eV, or −17 for Zn 3d. A shell may have gaps between its marks, so its centre is a mean and needn't be a level. Weight in a distant band can pull a mark far out, and the centre too.", "Densities of states are of both spins, and are converged to about 5%, except beside narrow peaks and in dips. Those at the Fermi level are averaged over about 0.1 eV, so beside a steep edge they take in its tail.", "These states are calculated without spin–orbit coupling, which would split Au 5d."], "caution": "Some of these results are doubtful; see the notes after them.", "structure": {"cell": {"a": 8.073, "c": 5.745}, "sites": [["Mg", "4d", "1/3", "2/3", 0], ["Mg", "6g", 0.3082, 0, 0.25], ["Au", "6g", 0.6432, 0, 0.25], ["Zn", "2b", 0, 0, 0]], "relaxed_in": "r²SCAN", "starting_structure": "a calculated one from the Alexandria database"}, "values": {"filled_shells": {"Au 5d": {"electrons_per_atom": 9.8, "centre_eV": -5.16, "lower_mark_eV": -5.8, "upper_mark_eV": -4.4}, "Zn 3d": {"electrons_per_atom": 10.0, "centre_eV": -7.74, "lower_mark_eV": -7.9, "upper_mark_eV": -7.5}}, "states_at_the_fermi_level_per_eV_per_atom": 0.3, "mean_states_per_eV_per_atom_in_ranges_from_the_fermi_level": {"−1.5 to 0 eV": 0.29, "−0.3 to 0 eV": 0.24, "0 to 0.3 eV": 0.29, "0 to 1.5 eV": 0.28}, "shares_at_the_fermi_level_percent": {"Au 5d": 4, "the rest": 96}, "states_at_the_fermi_level_per_eV_per_atom_of_its_element": {"Au 5d": 0.036, "Zn 3d": 0.004}}, "ground_state": {"method": "r²SCAN", "program": "our DFT code", "energy_above_hull_meV_per_atom": 36, "magnetic_order": "none"}, "notes_on_the_results": {"notes": ["Within 1.5 eV of the Fermi level the density of states, per eV and atom and averaged over about 0.1 eV, is highest (0.33) at −0.55 eV. Within 1.5 eV of the Fermi level it is lowest (0.23) at +1.00 eV.", "The rest of the states lies in shells that aren't named, such as most elements' outer s, or in no orbital, as between the atoms. At the Fermi level it is so large that the named shells are a poor description. Most metals' empty p shells aren't projected on, so their neighbours' counts and shares take in part of that weight."]}, "run_times": {"this_property": ["Our DFT code, r²SCAN single point with density of states (18 atoms, 150 k-points, 1,200-point k-mesh for the density of states): 28 s on 16 vCPUs (AMD EPYC)."]}}